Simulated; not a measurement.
{"formula": "Ag2HgSnTe3S", "space_group": "Cm", "property": "point defect", "of": {"defect": "La on Hg's site"}, "method": {"name": "r²SCAN+rVV10 supercell at one k-point, searched from several starting structures in PBEsol, corrected for its size, and set against HSE06's band edges", "program": "VASP 6.6.1, with our DFT code for the band edges and the permittivity, and pydefect 0.10.1 for the correction"}, "notes": ["Charges from +1 to −1 were calculated, in a supercell of 48 atoms whose images lie 11.8 Å apart. There, at one mean-value k-point, away from Γ, VASP relaxed eleven defect structures with PBEsol, and then, with r²SCAN+rVV10, the best at each charge that the defect held. A relaxation stops, often at its first step in the second functional, once it is predicted to gain under 4 meV more in the first or 8 meV in the second, and that gain is counted. One that runs out of steps may have up to 50 meV left. The size correction (after Kumagai and Oba) uses a static permittivity of 12.9 to 16.4 by axis, from our DFT code's perturbation theory with r²SCAN. That functional gives this crystal a direct gap of only 0.28 eV, so the permittivity is a rough one, from a coarse k-mesh that avoids the points of high symmetry.", "Where La has a partly filled d or f shell, its levels are less sure, since r²SCAN misplaces such a shell.", "Only the nearest neighbours are listed, so longer bonds may be left out.", "The remaining notes are on the crystal's structure and ground state.", "The ground state's two gaps alone don't show whether spin–orbit coupling has inverted the bands.", "r²SCAN+rVV10 puts Cu's and Ag's filled d levels too high, so such a compound's gap is typically 0.6 to 1.1 eV too narrow, and can close."], "caution": "Some of these results are doubtful; see the notes after them.", "values": {"host_band_gap_eV": 0.55, "stable_charges": [1, 0], "transition_levels": [{"charges": "+1/0", "above_valence_band_eV": 0.55, "below_conduction_band_eV": 0.01, "kind": "shallow donor"}], "formation_energy_with_fermi_level_at_valence_band_top_eV": {"+1": 1.71, "0": 2.25, "-1": 3.38}, "formation_energy_with_fermi_level_in_mid_gap_eV": 1.99, "growth_for_these_energies": {"favours_the_defect": "most", "chemical_potentials_from_elements_at_0_K_eV": {"La": -5.88, "Hg": -0.32}, "in_equilibrium_with": ["the phases into which the crystal would decompose, in its place", "elemental Te", "solid Ag₂Te from the Materials Project", "solid HgTe from the Materials Project", "solid SnS₂ from the Materials Project", "solid AgSnTe₂ (structure by analogy)", "solid La₂SnS₅ from the Materials Project"]}}, "structure": {"cell": {"a": 8.739, "b": 8.94, "c": 7.628, "beta": 124.69}, "sites": [["Ag", "4b", 0, 0.219, 0], ["Hg", "2a", 0.5279, 0, 0.4713], ["Sn", "2a", 0.0243, 0, 0.4622], ["Te", "2a", 0.6351, 0, 0.1879], ["Te", "4b", 0.1214, 0.2446, 0.7298], ["S", "2a", 0.1451, 0, 0.2423]], "relaxed_in": "r²SCAN+rVV10", "starting_structure": "a calculated one from the Open Quantum Materials Database"}, "ground_state": {"method": "r²SCAN+rVV10", "program": "our DFT code", "energy_above_hull_meV_per_atom": 46, "magnetic_order": "none"}, "notes_on_the_results": {"notes": ["Aligned by the mean electrostatic potential, HSE06's valence-band top lies 0.27 eV below r²SCAN+rVV10's, and its conduction-band bottom 0.07 eV above r²SCAN+rVV10's, whose gap is 0.21 eV with the supercell's settings. These values leave out spin–orbit coupling, which narrows the ground state's gap by 0.10 eV. Unless it is said below, a deep level stays put while those edges move, so its depth changes by that edge's shift.", "The level (+1/0) is shallow: no deeper state of its electron was found by a search that began in PBEsol, and a hydrogen-like model with a calculated band mass of 0.12 free-electron masses binds it by under 0.01 eV. No negative state was found to be stable in the gap (though the crossing (+1/−1) lies only 0.28 eV inside the conduction band).", "At a charge of +1, it has 1 S at 2.70 Å and 3 Te at 3.17 to 3.24 Å, where Hg had 1 S at 2.75 Å and 3 Te at 2.81 Å, and lies 1.2 Å off the site, and one Te atom has moved 0.7 Å away from the defect's site.", "At a charge of −1 it or the atoms near it can rearrange, but the best such structure that was found misses being stable by 0.57 eV where it comes nearest: it has 1 S at 2.67 Å and 3 Te at 3.13 Å, where Hg had 1 S at 2.75 Å and 3 Te at 2.81 Å, and lies 1.0 Å off the site, and one S atom has moved 1.2 Å towards the defect's site.", "These energies put the crystal 46 meV per atom above its competing phases of other formulas, so it is taken as level with them, which narrows the chemical potentials' range or fixes them."], "on_the_method": {"known_error": "Twenty donors' levels were 0.15 eV from measured ones on average, but the seven deeper than 0.1 eV were 0.4 off and the worst 1.4; formation energies were 0.5 eV off for Schottky and Frenkel pairs, nearly all in halides, and a like calculation of neutral oxygen vacancies was 0.8 eV off."}}, "run_times": {"this_property": ["Our DFT code, r²SCAN single point, 2 runs (8 atoms): 10 s (36 k-points) and 34 s (144 k-points) on 4 vCPUs (Intel Xeon).", "Our DFT code, r²SCAN single point with band energies (8 atoms, 100 k-points, bands at 147 k-points): 38 s on 16 vCPUs (Intel Xeon).", "Our DFT code, r²SCAN single point with band energies, 3 runs (8 atoms, 100 k-points): from 17 s (bands at 15 k-points) to 20 s (bands at 20 k-points) on 4 vCPUs, summing to 56 s.", "Our DFT code, HSE06 single point with band energies, 2 runs (8 atoms, 75 k-points): 3.3 min (bands at 5 k-points) and 3.8 min (bands at 4 k-points) on 16 vCPUs (AMD EPYC).", "Our DFT code, HSE06 single point (8 atoms, 75 k-points): 2.4 min on 16 vCPUs (AMD EPYC).", "Our DFT code, r²SCAN single point with band energies (8 atoms, 75 k-points, bands at 4 k-points): 21 s on 4 vCPUs (AMD EPYC).", "Our DFT code, r²SCAN DFPT permittivity and Born charges with their ground state (8 atoms, 32 k-points): 2.2 min on 16 vCPUs (AMD EPYC).", "Our DFT code, r²SCAN DFPT Γ-point phonons with their ground state (8 atoms, 32 k-points): 12 min on 16 vCPUs (AMD EPYC).", "pydefect, finite-size charge corrections, 10 runs: 1 to 2 s each on 4 vCPUs (Intel Xeon), summing to 19 s.", "Its runs, timed or not, include those on the perfect crystal, and any on an element, but not those behind its hull of competing phases."]}}